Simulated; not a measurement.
{"property": "hyperfine couplings of a paramagnetic defect, as ESR and ENDOR would see them", "host": "crystalline InGaZnO₄, with Ga and Zn ordered in rows", "formula": "InGaZnO4", "defect": "an interstitial O", "symbol": "O_i", "charge": 1, "spin_S": "1/2", "method": "Every coupling is calculated by DFT, and not measured, in the plane-wave PAW program VASP 6.6.1 (a patched build), with the tensors as in Szász, Hornos, Marsman and Gali (Phys. Rev. B 88, 075202). Each is under its method's name: the screened hybrid HSE06; DD-PBE0, an unscreened hybrid with a share of 1/ε∞ = 0.247 of exact exchange (with ε∞ from r²SCAN in our DFT code); the meta-GGA r²SCAN; or the GGA PBEsol. With less exact exchange a trapped carrier tends to spread further. The cell has 168 sites, on r²SCAN's lattice from our DFT code, with the Γ point alone, a cutoff of 405 eV and the PAW files Ga_d_GW, In_d, O and Zn_GW. The starting structure and the spin came from an earlier search over sites, shapes and spins, in r²SCAN and HSE06 in our DFT code. HSE06 relaxed it at that spin, aiming at forces under 0.05 eV/Å. Each method was then made self-consistent at that one structure and spin, from HSE06's orbitals. The contact term includes VASP's perturbative term for the core's polarisation at O, which VASP finds with a GGA's potential in every method. It leaves out the frozen core's polarisation at Ga and In. The calculation is scalar-relativistic, with no spin–orbit coupling, and so has no g shift and no orbital term. It has no vibrations either. Nuclear spins, moments and abundances are from EasySpin's table, after Stone (IAEA INDC(NDS)-0658 and 0650).", "lab_check": "For nuclei other than transition-metal guests' own, the method passed its check against 73 measured couplings of 45 centres: HSE06's median error in a coupling's size was 7%, with 65 within 30%. DD-PBE0's was 7%, r²SCAN's 10% and PBEsol's 19%. HSE06's median error in 16 measured quadrupole couplings' sizes was 8%, and 58 of 71 centres had the point group of their source's model. Signs weren't checked, and many of the measured values were read from abstracts or from others' tables. Another 8 measured centres have no finished calculation.", "known_error": "In tests in HSE06 on a few centres, the largest coupling of the atom with the most spin changed by up to 7% in a cell twice as large (5 centres, in SiC, AlN, Si₃N₄ and HfO₂), by up to 3% with a higher cutoff and finer grids (9 centres), and by under 1% when relaxed further (10). In the first two of those tests, weaker couplings changed by up to 11% and 6%. All of those were at the Γ point. For five more centres in smaller cells of InGaZnO₄, In₂O₃ and ZnO, three of them at a mean-value point, the higher cutoff and finer grids changed none by over 4%. In narrower gaps the spin reaches further, and the errors are larger: for Se⁺ in Si, in PBEsol, 512 sites on a mesh changed the nearest Si's coupling by about 20%, and a weaker one by over a factor of two. Each PAW file was tested on a few small radicals or free ions, against all-electron X2C in PySCF in the same functional, with the coupling's operator by our own code. Each isotope below has VASP's error in a for the worst test with s-like spin, and for the worst with pure p or d spin, whose a comes from polarisation alone, where there was such a test. Those errors are percentages of the all-electron HSE06 value, and a positive one lies on the side away from zero. With p or d spin, much of r²SCAN's and PBEsol's difference from HSE06 in a is this error in the core's treatment, so b and the atoms' spins compare the functionals more fairly. The field gradients weren't tested in that way. Quadrupole couplings of B, Zn, Ga, Ge and In may be somewhat off. Searching 61 defects again, with three times the random moves, found a lower state at 7 of their 183 stable charges (4%).", "definitions": "Couplings are for H = S·A·I, with the state's whole spin S, and include the sign of the isotope's magnetic moment. The isotropic part a is the contact term. The axial part b is half of the dipolar principal value of largest size, so an axial tensor has a + 2b along its axis and a − b across it. At g = 2, 28.0 MHz splits a line by 1 mT. Vzz is the electric field gradient's principal value of largest size, and η is |Vxx − Vyy|/|Vzz|. In the methods other than HSE06, b and Vzz are from the principal values whose axes lie nearest to HSE06's. An atom's spin is the net spin, in electrons, of all the space that is nearer to it than to any other atom, so a vacancy's is shared among its neighbours. The parts by angular momentum are those within its PAW sphere, which misses much of a diffuse orbital and can take in some of a neighbour's. Places are in Å from the defect's middle. They and the axes are in the Cartesian frame of the primitive cell below. A small v is a vacancy.", "notes": ["The search left doubts about this state, such as whether the rearranged host holds its carrier as much as the defect does, or whether it's the lowest."], "structure_in_HSE06": {"in_words": "One O lies 0.70 Å from a 4-fold site of O, with 1 O at 1.31 Å and 2 In at 2.27 Å. Of the host's other atoms, these have drawn apart: O–In from 2.21 to 3.00 Å.", "atoms_as_element_x_y_z_spin": ["O 0.53 0.31 -0.22 0.42", "O -0.53 -0.31 0.22 0.49", "In -0.03 2.02 -1.60 0.00", "In 1.73 -1.03 -1.60 0.00", "Ga -0.13 -0.08 2.20 0.00", "O 1.65 0.96 -2.50 0.00", "O 1.54 2.83 -0.34 0.03", "O 3.22 -0.08 -0.35 0.03", "O -0.13 1.79 2.04 0.00", "O 1.49 -1.00 2.03 0.00"]}, "spin_on_all_atoms_by_element": {"HSE06": {"Ga": 0.0, "In": 0.01, "O": 0.99, "Zn": 0.0}, "DD-PBE0": {"Ga": 0.0, "In": 0.01, "O": 0.99, "Zn": 0.0}, "r²SCAN": {"Ga": 0.0, "In": 0.01, "O": 0.99, "Zn": 0.0}, "PBEsol": {"Ga": 0.0, "In": 0.01, "O": 0.98, "Zn": 0.01}}, "isotopes": {"¹⁷O": {"I": "5/2", "γ/2π_MHz/T": -5.774, "Q_barn": -0.0256, "natural_abundance_percent": 0.038, "tests_on_radicals": {"with s-like spin": {"all_electron_a_in_HSE06_MHz": -275, "VASP's_error_percent": {"HSE06": 3, "r²SCAN": 15, "PBEsol": 6}}, "with pure p spin": {"all_electron_a_in_HSE06_MHz": -58.8, "VASP's_error_percent": {"HSE06": 5, "r²SCAN": 69, "PBEsol": 19}}, "VASP's_error_in_b_in_HSE06_percent": 2}}, "¹¹⁵In": {"I": "9/2", "γ/2π_MHz/T": 9.386, "Q_barn": 0.77, "natural_abundance_percent": 95.71, "tests_on_radicals": {"with s-like spin": {"all_electron_a_in_HSE06_MHz": 3007, "VASP's_error_percent": {"HSE06": -3, "r²SCAN": 0, "PBEsol": 1}}, "with pure p spin": {"all_electron_a_in_HSE06_MHz": -489, "VASP's_error_percent": {"HSE06": -3, "r²SCAN": 2, "PBEsol": -2}}, "VASP's_error_in_b_in_HSE06_percent": 0}}, "⁶⁹Ga": {"I": "3/2", "γ/2π_MHz/T": 10.248, "Q_barn": 0.171, "natural_abundance_percent": 60.108, "tests_on_radicals": {"with s-like spin": {"all_electron_a_in_HSE06_MHz": 1783, "VASP's_error_percent": {"HSE06": -1, "r²SCAN": -3, "PBEsol": 0}}, "with pure p spin": {"all_electron_a_in_HSE06_MHz": -310, "VASP's_error_percent": {"HSE06": 22, "r²SCAN": 31, "PBEsol": 5}}, "VASP's_error_in_b_in_HSE06_percent": -2}}}, "about_the_shells": "No symmetry was imposed on the runs. The approximate point group has those of the crystal's operations that keep the nearby atoms within 0.07 Å (0.2 Å in a flexible network, if its bonds match), and the main spins and their couplings within 15%, in HSE06 or on a mesh if one was run. Spins and tensors are averaged over it, since the supercell and its k-point often have less symmetry than the defect. Where they split like nuclei by more than that, the group found is too low. A shell is the nuclei of one element that lie about as far from the defect's middle and whose principal values match within about 5% of the largest, by symmetry or by chance. Its values are their mean, and its place, neighbours and axis are those of one of them. Only the defect's own atoms, those with the most spin and the most strongly coupled are given, and none that lies nearly as close to the defect's image in the next cell. The values are for one frozen structure, whose spin can be gathered on fewer atoms than ESR finds. A real centre that hops or tunnels between like distortions shows their average, and one on another of the host's sites may differ.", "approximate_point_group": "Cs", "shells": [{"nucleus": "¹⁷O", "count": 1, "role": "the defect's own and the one with the most spin in HSE06", "place_Å": "-0.53 -0.31 0.22", "neighbours": "1 O at 1.31 Å, 1 Ga at 2.04 Å and 1 In at 2.31 Å", "spin_on_each_atom": {"HSE06": 0.487, "DD-PBE0": 0.488, "r²SCAN": 0.444, "PBEsol": 0.405}, "spin_in_its_sphere_in_HSE06": {"s": 0.008, "p": 0.403}, "isotropic_a_MHz": {"HSE06": -42.6, "DD-PBE0": -41.9, "r²SCAN": -58.4, "PBEsol": -17.0}, "core's_part_of_a_in_HSE06_MHz": 70.8, "axial_b_MHz": {"HSE06": -85.3, "DD-PBE0": -85.4, "r²SCAN": -77.4, "PBEsol": -67.7}, "principal_values_in_HSE06_MHz": [-213, 44.4, 40.9], "axis_of_b_in_HSE06": "-0.50 0.87 0.00", "quadrupole_coupling_eQVzz/h_MHz": {"HSE06": -12.9, "DD-PBE0": -12.9, "r²SCAN": -13.3, "PBEsol": -13.0}, "η_in_HSE06": 0.91}, {"nucleus": "¹⁷O", "count": 1, "role": "the defect's own", "place_Å": "0.53 0.31 -0.22", "from_the_nearest_atom_with_the_most_spin_Å": 1.31, "neighbours": "1 O at 1.31 Å and 2 In at 2.27 Å", "spin_on_each_atom": {"HSE06": 0.424, "DD-PBE0": 0.425, "r²SCAN": 0.401, "PBEsol": 0.365}, "spin_in_its_sphere_in_HSE06": {"s": 0.007, "p": 0.358}, "isotropic_a_MHz": {"HSE06": -34.3, "DD-PBE0": -33.6, "r²SCAN": -55.4, "PBEsol": -15.9}, "core's_part_of_a_in_HSE06_MHz": 62.7, "axial_b_MHz": {"HSE06": -77.0, "DD-PBE0": -77.1, "r²SCAN": -73.0, "PBEsol": -63.9}, "principal_values_in_HSE06_MHz": [-188, 44.4, 41.0], "axis_of_b_in_HSE06": "-0.50 0.87 0.00", "quadrupole_coupling_eQVzz/h_MHz": {"HSE06": 16.0, "DD-PBE0": 16.0, "r²SCAN": 15.5, "PBEsol": 14.5}, "η_in_HSE06": 0.76}, {"nucleus": "¹¹⁵In", "count": 2, "place_Å": "1.73 -1.03 -1.60", "from_the_nearest_atom_with_the_most_spin_Å": 2.99, "neighbours": "6 O at 2.09 to 2.27 Å", "spin_on_each_atom": {"HSE06": 0.004, "DD-PBE0": 0.004, "r²SCAN": 0.004, "PBEsol": 0.006}, "spin_in_its_sphere_in_HSE06": {"s": -0.002, "p": 0.001, "d": 0.007}, "isotropic_a_MHz": {"HSE06": -64.7, "DD-PBE0": -63.0, "r²SCAN": -80.0, "PBEsol": -46.3}, "axial_b_MHz": {"HSE06": 6.31, "DD-PBE0": 6.37, "r²SCAN": 5.69, "PBEsol": 6.13}, "principal_values_in_HSE06_MHz": [-72.1, -69.9, -52.0], "axis_of_b_in_HSE06": "0.65 -0.43 -0.63", "quadrupole_coupling_eQVzz/h_MHz": {"HSE06": 189, "DD-PBE0": 189, "r²SCAN": 179, "PBEsol": 178}, "η_in_HSE06": 0.67}, {"nucleus": "¹¹⁵In", "count": 1, "place_Å": "-1.86 -1.08 -1.51", "from_the_nearest_atom_with_the_most_spin_Å": 2.31, "neighbours": "6 O at 2.12 to 2.31 Å", "spin_on_each_atom": {"HSE06": -0.001, "DD-PBE0": -0.001, "r²SCAN": -0.002, "PBEsol": -0.001}, "spin_in_its_sphere_in_HSE06": {"s": -0.001, "p": -0.002}, "isotropic_a_MHz": {"HSE06": -17.1, "DD-PBE0": -16.7, "r²SCAN": -21.7, "PBEsol": -20.9}, "axial_b_MHz": {"HSE06": -0.63, "DD-PBE0": -0.62, "r²SCAN": -0.81, "PBEsol": -0.58}, "principal_values_in_HSE06_MHz": [-18.4, -16.6, -16.4], "axis_of_b_in_HSE06": "0.41 0.23 0.88", "quadrupole_coupling_eQVzz/h_MHz": {"HSE06": 196, "DD-PBE0": 196, "r²SCAN": 183, "PBEsol": 180}, "η_in_HSE06": 0.29}, {"nucleus": "¹⁷O", "count": 2, "place_Å": "1.54 2.83 -0.34", "from_the_nearest_atom_with_the_most_spin_Å": 3.8, "neighbours": "1 Zn at 2.00 Å and 3 In at 2.15 to 2.18 Å", "spin_on_each_atom": {"HSE06": 0.026, "DD-PBE0": 0.025, "r²SCAN": 0.04, "PBEsol": 0.047}, "spin_in_its_sphere_in_HSE06": {"s": 0.001, "p": 0.023}, "isotropic_a_MHz": {"HSE06": -5.04, "DD-PBE0": -4.99, "r²SCAN": -6.64, "PBEsol": -3.34}, "core's_part_of_a_in_HSE06_MHz": 3.81, "axial_b_MHz": {"HSE06": -4.64, "DD-PBE0": -4.59, "r²SCAN": -6.85, "PBEsol": -7.66}, "principal_values_in_HSE06_MHz": [-14.3, -0.45, -0.36], "axis_of_b_in_HSE06": "0.68 0.72 0.12", "quadrupole_coupling_eQVzz/h_MHz": {"HSE06": 0.92, "DD-PBE0": 0.92, "r²SCAN": 0.89, "PBEsol": 0.81}, "η_in_HSE06": 0.63}, {"nucleus": "⁶⁹Ga", "count": 1, "place_Å": "-0.13 -0.08 2.20", "from_the_nearest_atom_with_the_most_spin_Å": 2.04, "neighbours": "5 O at 1.87 to 2.04 Å", "spin_on_each_atom": {"HSE06": -0.001, "DD-PBE0": -0.001, "r²SCAN": -0.002, "PBEsol": -0.001}, "spin_in_its_sphere_in_HSE06": {"s": -0.001, "p": -0.002}, "isotropic_a_MHz": {"HSE06": -12.4, "DD-PBE0": -12.1, "r²SCAN": -16.2, "PBEsol": -16.3}, "axial_b_MHz": {"HSE06": -0.23, "DD-PBE0": -0.23, "r²SCAN": -0.29, "PBEsol": -0.36}, "principal_values_in_HSE06_MHz": [-12.8, -12.3, -12.0], "axis_of_b_in_HSE06": "0.86 0.50 0.11", "quadrupole_coupling_eQVzz/h_MHz": {"HSE06": 7.14, "DD-PBE0": 7.17, "r²SCAN": 5.68, "PBEsol": 3.69}, "η_in_HSE06": 0.23}, {"nucleus": "¹¹⁵In", "count": 1, "place_Å": "3.27 1.89 -1.27", "from_the_nearest_atom_with_the_most_spin_Å": 4.64, "neighbours": "6 O at 2.16 to 2.24 Å", "spin_on_each_atom": {"HSE06": -0.001, "DD-PBE0": -0.001, "r²SCAN": -0.001, "PBEsol": -0.001}, "isotropic_a_MHz": {"HSE06": -10.3, "DD-PBE0": -9.91, "r²SCAN": -17.9, "PBEsol": -20.4}, "axial_b_MHz": {"HSE06": 0.2, "DD-PBE0": 0.2, "r²SCAN": 0.19, "PBEsol": -0.01}, "principal_values_in_HSE06_MHz": [-10.6, -10.4, -9.9], "axis_of_b_in_HSE06": "0.87 0.50 0.01", "quadrupole_coupling_eQVzz/h_MHz": {"HSE06": 189, "DD-PBE0": 189, "r²SCAN": 179, "PBEsol": 182}, "η_in_HSE06": 0.54}, {"nucleus": "¹¹⁵In", "count": 2, "place_Å": "1.62 4.78 -1.25", "from_the_nearest_atom_with_the_most_spin_Å": 5.71, "neighbours": "6 O at 2.14 to 2.26 Å", "spin_on_each_atom": {"HSE06": 0.0, "DD-PBE0": 0.0, "r²SCAN": 0.0, "PBEsol": 0.001}, "isotropic_a_MHz": {"HSE06": -8.36, "DD-PBE0": -7.79, "r²SCAN": -16.0, "PBEsol": -15.3}, "axial_b_MHz": {"HSE06": 0.52, "DD-PBE0": 0.52, "r²SCAN": 0.75, "PBEsol": 0.99}, "principal_values_in_HSE06_MHz": [-8.94, -8.82, -7.33], "axis_of_b_in_HSE06": "-0.07 0.74 -0.67", "quadrupole_coupling_eQVzz/h_MHz": {"HSE06": 198, "DD-PBE0": 198, "r²SCAN": 188, "PBEsol": 191}, "η_in_HSE06": 0.56}], "agreement_between_methods": {"about": "Each is against HSE06. The overlap is 1 − Σ|s − s′|/Σ(|s| + |s′|) over all atoms, and is 1 where their spins are the same. The counts and the mean are over the shells above that have a principal value of 5 MHz or more in HSE06, and the mean is of the changes' sizes, in the principal value whose axis lies nearest to that of HSE06's largest. DD-PBE0 has nearly HSE06's share of exact exchange in this host, so their agreement is little test.", "DD-PBE0": {"overlap_of_the_atoms'_spins": 1.0, "shells_with_the_same_sign_of_a": "8 of 8", "same_strongest_shell": true, "mean_change_in_the_largest_principal_value_percent": 2}, "r²SCAN": {"overlap_of_the_atoms'_spins": 0.93, "shells_with_the_same_sign_of_a": "8 of 8", "same_strongest_shell": true, "mean_change_in_the_largest_principal_value_percent": 36}, "PBEsol": {"overlap_of_the_atoms'_spins": 0.86, "shells_with_the_same_sign_of_a": "8 of 8", "same_strongest_shell": true, "mean_change_in_the_largest_principal_value_percent": 42}}, "host_crystal": {"space_group": "P2/m", "primitive_cell_Å": ["6.6346 0.0248 0.0275", "-1.6479 2.8543 0.0000", "1.6985 0.9806 8.6074"], "supercell_matrix": [[-2, -3, 1], [0, 3, -1], [-1, -3, -1]], "nearest_image_Å": 13.2}, "run_times": ["a rough start in PBEsol or PBEsol+U, an HSE06 relaxation, and the couplings in HSE06 and then in the three other methods, in VASP (169 atoms): 12,699 s on 32 vCPUs (AMD EPYC)."]}